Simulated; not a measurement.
{"formula": "NaBa3Ir2O9", "space_group": "P6_3/mmc", "property": "electric field gradients and quadrupole couplings", "method": {"name": "r²SCAN", "program": "dft", "known_error": "These runs use the DFT code's usual PAW data, as the ground state did."}, "notes": ["The gradients are for atoms at rest. Vzz is the tensor's principal value of largest size. A coupling is the size of eQVzz/h, for the isotope's tabulated quadrupole moment Q (Stone, IAEA, INDC(NDS)-0833, 2021). A site's number counts its element's sites in the structure's order.", "Spin–orbit coupling is left out, which can move the gradients at and beside Ir. In our tests it moved some heavy elements' by next to nothing, and Bi's in Bi₂Se₃ by over half.", "The gradients are those of the magnetic state, whose order, uneven filling of the orbitals or slight distortion can give a site a gradient or an asymmetry that the structure's symmetry forbids. Where it makes a site's atoms differ, the largest is given. An NQR line leaves out the hyperfine field of that order, which would split it.", "The gradient at Ir depends on how its open d shell is filled, which spin–orbit coupling, left out here, can change. In our tests on four salts of Fe with nearly degenerate d orbitals, the splittings were mostly 1.6 to 3 times too large.", "The remaining notes are on the crystal's structure and ground state.", "The ground state's two gaps alone don't show whether spin–orbit coupling has inverted the bands.", "With spin–orbit coupling a gap in r²SCAN is usually too narrow, unless the bands are inverted, so it needn't be nearer the real one than the gap without.", "The magnetic orders were compared without spin–orbit coupling, which is strong on Ir, and can change which is lowest.", "r²SCAN can choose the wrong magnetic order, or give one to a crystal that really has none."], "caution": "The crystal's structure or ground state is in some doubt; see the notes after the results.", "values": {"sites": {"Na": {"Vzz_1e21_V_per_m2": 0.167, "asymmetry": 0.0, "isotope": "23Na", "quadrupole_coupling_size_MHz": 0.419, "highest_NQR_line_MHz": 0.21}, "Ba1": {"Vzz_1e21_V_per_m2": 1.07, "asymmetry": 0.0, "isotope": "137Ba", "quadrupole_coupling_size_MHz": 6.12, "highest_NQR_line_MHz": 3.06}, "Ba2": {"Vzz_1e21_V_per_m2": 0.55, "asymmetry": 0.0, "isotope": "137Ba", "quadrupole_coupling_size_MHz": 3.15, "highest_NQR_line_MHz": 1.58}, "Ir": {"Vzz_1e21_V_per_m2": -14.8, "asymmetry": 0.0, "Vzz_axis": "along c", "isotope": "191Ir", "quadrupole_coupling_size_MHz": 291, "highest_NQR_line_MHz": 146}, "O1": {"Vzz_1e21_V_per_m2": -6.79, "asymmetry": 0.03, "isotope": "17O", "quadrupole_coupling_size_MHz": 4.2, "highest_NQR_line_MHz": 1.26}, "O2": {"Vzz_1e21_V_per_m2": 7.51, "asymmetry": 0.44, "isotope": "17O", "quadrupole_coupling_size_MHz": 4.65, "highest_NQR_line_MHz": 1.35}}}, "structure": {"cell": {"a": 5.9, "c": 14.39}, "sites": [["Na", "2a", 0, 0, 0], ["Ba", "2b", 0, 0, 0.25], ["Ba", "4f", "1/3", "2/3", 0.0888], ["Ir", "4f", "1/3", "2/3", 0.6594], ["O", "6h", 0.5111, 0.0222, 0.25], ["O", "12k", 0.1784, 0.3568, 0.5894]], "relaxed_in": "r²SCAN", "starting_structure": "a calculated one from the Materials Project"}, "ground_state": {"method": "r²SCAN", "program": "dft", "energy_above_hull_meV_per_atom": 0, "magnetic_order": "antiferromagnetic"}, "notes_on_the_results": {"notes": ["By Löwdin's projections in the DFT code, Ir's d orbitals hold 6.70 electrons, and dxy + dx²−y² − (dxz + dyz)/2 − dz² is −0.17, with z along the axis of Vzz. These counts move charge from anions to cations, so they compare only between sites with like neighbours, and to about 0.03 electron. A positive imbalance makes Vzz more positive, but uneven p orbitals, which aren't counted, often outweigh it.", "The gradient at Ir is less sure than the known error says.", "The remaining notes are on the crystal's structure and ground state.", "The crystal's relaxation began in space group C2/c with 30 atoms in the primitive cell, and ended within 0.03 Å of the higher symmetry of space group P6_3/mmc.", "Against the structure on which the magnetic orders were first compared, the lowest one's relaxation shifts atoms by up to 0.06 Å.", "Without a U, the gap in r²SCAN of a compound with moments on an open d shell can be several times too narrow."]}, "run_times": {"this_property": ["r²SCAN single point with electric field gradients (30 atoms, 96 k-points, spin-polarised): 3.6 min on 16 vCPUs (Intel Xeon).", "r²SCAN single point (30 atoms, 96 k-points, spin-polarised): 97 s on 16 vCPUs (AMD EPYC).", "Together these used 83 vCPU-minutes."]}}